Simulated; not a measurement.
{"formula": "TaFeNi2", "space_group": "P4/mmm", "property": "electric field gradients and quadrupole couplings", "method": {"name": "r²SCAN", "program": "our DFT code", "known_error": "In our tests on 74 crystals, none a known magnet or with a U, 83 quadrupole couplings lay typically 10% from the measured ones, but small ones can be far off, and in four salts with nearly degenerate d orbitals Fe's Mössbauer splittings were mostly 1.6 to 3 times too large."}, "notes": ["The gradients are for atoms at rest. Vzz is the tensor's principal value of largest size. A coupling is the size of eQVzz/h, for the isotope's tabulated quadrupole moment Q (Stone, IAEA, INDC(NDS)-0833, 2021).", "Spin–orbit coupling is left out, which can move the gradients at and beside Ta. In our tests it moved some heavy elements' by next to nothing, and Bi's in Bi₂Se₃ by over half.", "The gradient at Ni is less sure than the known error says. In our repeats of gradients over 0.3 × 10²¹ V/m² that passed our other checks, our DFT code's and VASP's sizes differed by over a quarter at 17 of 48 sites of Ni and 12 of 44 of Ir, against 4% of all others.", "The gradients are those of the magnetic state, whose order, uneven filling of the orbitals or slight distortion can give a site a gradient or an asymmetry that the structure's symmetry forbids. Where it makes a site's atoms differ, the largest is given. An NQR line leaves out the hyperfine field of that order, which would split it.", "The remaining notes are on the crystal's structure and ground state.", "r²SCAN puts the magnetic metals Cr, Fe and Co too low in energy beside many of their compounds, so one that has been made can seem unstable, most of all where that element is among its competing phases.", "r²SCAN can give a metal moments that are too large, or that the real one lacks, and can choose the wrong order."], "caution": "Some of these results are doubtful; see the notes after them.", "structure": {"cell": {"a": 3.635, "c": 3.694}, "sites": [["Ta", "1a", 0, 0, 0], ["Fe", "1c", 0.5, 0.5, 0], ["Ni", "2e", 0, 0.5, 0.5]], "relaxed_in": "r²SCAN", "starting_structure": "a calculated one from the Alexandria database"}, "values": {"sites": {"Ta": {"Vzz_1e21_V_per_m2": 3.27, "asymmetry": 0.0, "isotope": "181Ta", "quadrupole_coupling_size_MHz": 250, "highest_NQR_line_MHz": 53.7}, "Fe": {"Vzz_1e21_V_per_m2": 1.91, "asymmetry": 0.0}, "Ni": {"Vzz_1e21_V_per_m2": -2.42, "asymmetry": 0.35, "Vzz_axis": "at right angles to c", "isotope": "61Ni", "quadrupole_coupling_size_MHz": 9.49, "highest_NQR_line_MHz": 4.84}}}, "ground_state": {"method": "r²SCAN", "program": "our DFT code", "energy_above_hull_meV_per_atom": 118, "magnetic_order": "ferromagnetic"}, "notes_on_the_results": {"notes": ["By Löwdin's projections, Ni's d orbitals hold 8.81 electrons, and dxy + dx²−y² − (dxz + dyz)/2 − dz² is −0.07, with z along the axis of Vzz. These counts move charge from anions to cations, so they compare only between sites with like neighbours, and to about 0.03 electron. A positive imbalance makes Vzz more positive, but uneven p orbitals, which aren't counted, often outweigh it.", "At Ta and Fe, a coarser mesh of k-points may change the gradient by up to a quarter, or by 0.04 × 10²¹ V/m² where it is small.", "The remaining notes are on the crystal's structure and ground state.", "Another structure of this formula, one built by analogy with a form of TaCoNi₂, in space group Amm2, lies 23 meV per atom below the crystal."]}, "run_times": {"this_property": ["Our DFT code, r²SCAN single point with electric field gradients, 2 runs (4 atoms, spin-polarised): 30 s (7,680 k-points) and 2.2 min (20,328 k-points) on 16 vCPUs.", "Our DFT code, r²SCAN single point (4 atoms, 4,500 k-points, spin-polarised): 3.1 min on 4 vCPUs (Intel Xeon).", "Together these used 56 vCPU-minutes."]}}